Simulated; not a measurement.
{"formula": "Ca3MgO4", "space_group": "Cmmm", "property": "point defect", "of": {"defect": "interstitial Mg"}, "method": {"name": "r²SCAN supercell at one k-point, searched from several starting structures in PBEsol, corrected for its size, and set against HSE06's band edges", "program": "VASP 6.6.1, with our DFT code for the band edges and the permittivity, and pydefect 0.10.1 for the correction"}, "notes": ["Charges from +2 to 0 were calculated, in a supercell of 72 atoms whose images lie 9.9 Å apart. There, at one mean-value k-point, away from Γ, VASP relaxed six defect structures with PBEsol, and then, with r²SCAN, the best at each charge that the defect held. A relaxation stops, often at its first step in the second functional, once it is predicted to gain under 4 meV more in the first or 8 meV in the second, and that gain is counted. One that runs out of steps may have up to 50 meV left. The size correction (after Kumagai and Oba) uses a static permittivity of 16.3 to 19.0 by axis.", "Only its likeliest places were calculated, so a lower one may have been missed. Only the nearest neighbours are listed, so longer bonds may be left out. HSE06 often makes so wide a gap too narrow, by a few tenths of an eV or, in the widest, by over 2 eV, so levels may lie further from one edge or both than is given, and one just inside the true gap may be missed. The edges' error also passes into the formation energies of charged states, and of those with a shallow or localised carrier.", "The remaining notes are on the crystal's structure and ground state.", "The gap in r²SCAN is typically 20 to 30% too narrow, by our tests."], "caution": "Some of these results are doubtful; see the notes after them.", "values": {"host_band_gap_eV": 5.61, "stable_charges": [2, 1], "further_charges_may_be_stable": true, "transition_levels": [{"charges": "+2/+1", "above_valence_band_eV": null, "below_conduction_band_eV": null}], "formation_energy_with_fermi_level_at_valence_band_top_eV": {"+2": -4.23, "+1": null}, "formation_energy_with_fermi_level_in_mid_gap_eV": 1.38, "growth_for_these_energies": {"favours_the_defect": "most", "chemical_potentials_from_elements_at_0_K_eV": {"Mg": 0.0}, "in_equilibrium_with": ["the phases into which the crystal would decompose, in its place", "elemental Mg"]}, "opposite_growth": {"chemical_potentials_from_elements_at_0_K_eV": {"Mg": -4.85}, "in_equilibrium_with": ["the phases into which the crystal would decompose, in its place", "O₂ gas at 1000 K and 1 bar", "solid MgO from the Materials Project"], "adds_to_formation_energy_eV": 4.85}}, "structure": {"cell": {"a": 6.602, "b": 9.329, "c": 3.302}, "sites": [["Ca", "2a", 0, 0, 0], ["Ca", "4f", 0.25, 0.25, 0.5], ["Mg", "2b", 0.5, 0, 0], ["O", "4h", 0.2641, 0, 0.5], ["O", "4i", 0, 0.2577, 0]], "relaxed_in": "r²SCAN", "starting_structure": "a calculated one from the Alexandria database"}, "ground_state": {"method": "r²SCAN", "program": "our DFT code", "energy_above_hull_meV_per_atom": 85, "magnetic_order": "none"}, "notes_on_the_results": {"notes": ["Aligned by the mean electrostatic potential, HSE06's valence-band top lies 0.76 eV below r²SCAN's, and its conduction-band bottom 0.38 eV above r²SCAN's, whose gap is 4.47 eV with the supercell's settings. Unless it is said below, a deep level stays put while those edges move, so its depth changes by that edge's shift.", "The level (+2/+1) isn't settled: at a charge of +1, the search for a trapped electron found only one that has at most a quarter of its orbital on any one atom, and whose depth this method can't give. Such a carrier can still be a small polaron that one atom shares with its neighbours. By r²SCAN or r²SCAN+rVV10, with the self-interaction taken out, most that we examined had over two thirds of their orbital on seven atoms. It isn't known whether the defect can turn negative.", "At a charge of +2, it has 4 O at 1.89 to 1.94 Å.", "These energies put the crystal 85 meV per atom above its competing phases of other formulas, so it is taken as level with them, which narrows the chemical potentials' range or fixes them.", "These further numbers aren't settled. At a charge of +1 the search for a trapped electron found one that is bound by 1.16 eV, but only 20% of it lies on its leading atom. The distortion that traps the electron costs 1.66 eV, so that its light would peak at 2.79 eV.", "Whether a charge more negative than +1 is stable isn't known, since that turns on an energy that this method can't give.", "These numbers aren't settled, and are only for information. With the Fermi level at the valence-band top, the formation energy came out at 1.27 eV or less at a charge of +1 and 6.86 eV or less at 0. A bound isn't a run's energy, but that of the next charge with a weakly bound carrier added.", "O₂ is taken as no richer than at 1000 K and 1 bar, and all else is at 0 K. With the Fermi level less than 2.12 eV above the valence-band top its energy is below zero, so it would form until it had pushed the Fermi level back. No growth is in equilibrium with so unstable a crystal. Its own atoms' chemical potentials are on average 0.08 eV higher than those that are used, and one element's may be many times that, which would shift the formation energies, but not the levels."], "on_the_method": {"known_error": "This sort of defect wasn't checked systematically, but donors' levels deeper than 0.1 eV were 0.4 eV from measured ones on average, and anion vacancies' 0.6 eV; formation energies were 0.5 eV off for Schottky and Frenkel pairs, nearly all in halides, and a like calculation of neutral oxygen vacancies was 0.8 eV off."}}, "run_times": {"this_property": ["Our DFT code, r²SCAN single point (8 atoms, 96 k-points): 4 s on 4 vCPUs (AMD EPYC).", "Our DFT code, HSE06 single point with band energies (8 atoms, 54 k-points, bands at 1 k-point): 13 s on 16 vCPUs (AMD EPYC).", "Our DFT code, r²SCAN single point with band energies (8 atoms, 225 k-points, bands at 4 k-points): 6 s on 4 vCPUs (AMD EPYC).", "Our DFT code, r²SCAN DFPT Γ-point phonons, permittivity and Born charges with their ground state (8 atoms, 96 k-points, further k-points of its own for the field's response): 14 s on 16 vCPUs (AMD EPYC).", "pydefect, finite-size charge corrections, 8 runs: 2 to 4 s each on 4 vCPUs (AMD EPYC), summing to 22 s.", "Its runs, timed or not, include those on the perfect crystal, and any on an element, but not those behind its hull of competing phases."]}}